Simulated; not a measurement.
{"formula": "Na4Np3ZrS8", "space_group": "R-3m", "property": "Bader charges", "method": {"name": "r²SCAN, with Bader's analysis of the density", "program": "our DFT code", "known_error": "In our tests on over 100 crystals, our DFT code's and VASP's mean charges of an element differed by 0.01 e in the median, and by about 0.3 e at most, in perchlorates, where our DFT code's match a calculation with all the electrons."}, "notes": ["A Bader charge is not an oxidation state: in a salt it's usually smaller, and in an alloy it also counts how the atoms share the space.", "Our own script averages the atoms' charges, and gives any maximum of the density on a bond between two like atoms of a non-metal or metalloid to those atoms.", "Electrons between the atoms, as in an electride, count as an atom's unless the density has a maximum there.", "The values leave out spin–orbit coupling.", "The remaining notes are on the crystal's structure and ground state.", "A partly filled 5f shell has several states in r²SCAN, and a calculation can end in one that is up to 0.1 eV per atom above the lowest, with another gap and another ranking of the magnetic orders. In our tests, r²SCAN's volumes for metals with moments on uranium, plutonium or americium ran from 6% too small to 15% too large.", "The ground state's moments on neptunium are the spins alone, without the orbital moments that spin–orbit coupling brings. The real moments on neptunium, and their order, may be quite different, and in many such metals they vanish.", "DFT can miss strong correlation in the 5f bands of neptunium, so the real states at the Fermi level may be quite different.", "r²SCAN can give a metal moments that are too large, or that the real one lacks, and can choose the wrong order."], "caution": "The crystal's structure or ground state is in some doubt; see the notes after the results.", "structure": {"cell": {"a": 7.99, "c": 19.908}, "sites": [["Na", "3a", 0, 0, 0], ["Na", "9e", 0.5, 0, 0], ["Np", "9d", 0.5, 0, 0.5], ["Zr", "3b", 0, 0, 0.5], ["S", "6c", 0, 0, 0.2457], ["S", "18h", 0.158, 0.842, 0.5762]], "relaxed_in": "r²SCAN", "starting_structure": "a calculated one from the Alexandria database"}, "values": {"mean_charges_e": {"Na": 0.87, "Np": 1.83, "Zr": 2.01, "S": -1.37}, "mean_basin_volumes_Å3": {"Na": 9.3, "Np": 20.8, "Zr": 14.1, "S": 31.6}}, "ground_state": {"method": "r²SCAN", "program": "our DFT code", "energy_above_hull_meV_per_atom": 23, "magnetic_order": "antiferromagnetic", "kind_of_order_is_decided_in_this_method": false}, "notes_on_the_results": {"notes": ["The remaining notes are on the crystal's structure and ground state.", "The magnetic order is undecided, since the lowest states are too close to rank with confidence.", "The Zr ions lie on a symmetry axis and, by a rough count from the net moment, may have their d level partly filled, and no run started from a Jahn–Teller distortion that alternates from ion to ion. So r²SCAN could have missed a gap that needs such a distortion, or an order of the orbitals or charges."]}, "run_times": {"this_property": ["Our DFT code, r²SCAN single point with Bader charges (32 atoms, 392 k-points, spin-polarised): 8.4 min on 32 vCPUs (Intel Xeon)."]}}